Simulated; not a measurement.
{"formula": "ScAl3N4", "space_group": "Cm", "property": "core-level binding energy in X-ray photoemission", "of": {"line": "Sc 2p3/2"}, "method": {"name": "HSE06 without the valence electrons' spin–orbit coupling, with a core electron taken out of one atom in a supercell of 64 atoms, and the valence electrons relaxed (ΔSCF)", "program": "dft", "known_error": "In our tests without moments, this calculation in HSE06 missed 25 measured lines of B to Ti by 0.45 eV on average, mostly on the low side."}, "notes": ["The hole leaves the supercell charged. The DFT code adds 0.47 eV for its periodic images, with the electrons' permittivity of 4.7 to 4.9 that it gives in r²SCAN.", "Counted from the valence band's top, an energy tells as much of that top as of the atom's charge, and a spectrum that is counted from the Fermi level would lie higher.", "The energies are the calculation's own, with no measured line to set their scale. In the supercell, the DFT code's search for a lower state of the electrons was off. Satellites, vibrations and surfaces are left out.", "The remaining notes are on the crystal's structure and ground state.", "The gap in r²SCAN is typically 20 to 30% too narrow, by our tests."], "structure": {"cell": {"a": 11.564, "b": 3.205, "c": 5.596, "beta": 118.94}, "sites": [["Sc", "2a", 0, 0, 0], ["Al", "2a", 0.2402, 0, 0.8994], ["Al", "2a", 0.4946, 0, 0.4882], ["Al", "2a", 0.7479, 0, 0.4151], ["N", "2a", 0.052, 0, 0.6956], ["N", "2a", 0.3007, 0, 0.2941], ["N", "2a", 0.5628, 0, 0.2479], ["N", "2a", 0.7946, 0, 0.7943]], "relaxed_in": "r²SCAN", "starting_structure": "an ordered model of a disordered alloy, made by putting other elements into a structure from the Materials Project or the Crystallography Open Database and relaxing it with the learned potential PET-OMat"}, "values": {"binding_energy_from_the_valence_band_top_eV": 396.51, "counted_from": "the valence band's top"}, "ground_state": {"method": "r²SCAN", "program": "dft", "energy_above_hull_meV_per_atom": 157, "magnetic_order": "none"}, "notes_on_the_results": {"notes": ["The same calculation in plain r²SCAN gives 399.52 eV. Part of that difference is the core's own, and alike in all of the element's crystals."]}, "run_times": {"this_property": ["HSE06 single point (8 atoms, 64 k-points): 10 s on 16 vCPUs (AMD EPYC).", "r²SCAN DFPT permittivity and Born charges with their ground state (8 atoms, 96 k-points, further k-points of its own for the field's response): 9 s on 16 vCPUs (AMD EPYC).", "pydefect, image-charge correction: 2 s on 4 vCPUs (Intel Xeon).", "HSE06 ΔSCF core-level binding energy from a ground state and a spin-polarised core-hole run (64 atoms, 8 k-points): 12 min on 16 vCPUs (AMD EPYC).", "r²SCAN single point (8 atoms, 64 k-points): 5 s on 4 vCPUs (AMD EPYC).", "r²SCAN ΔSCF core-level binding energy from a ground state and a spin-polarised core-hole run (64 atoms, 8 k-points): 60 s on 16 vCPUs (AMD EPYC).", "Together these used 3.5 vCPU-hours."]}}